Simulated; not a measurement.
{"formula": "Ga4SnSb2Se", "space_group": "I-42m", "property": "infrared spectrum", "method": {"name": "r²SCAN+rVV10, from the harmonic vibrations at Γ and the Born charges, with the response to a field in r²SCAN", "program": "dft", "known_error": "In our tests of r²SCAN on 200 measured infrared and Raman lines of 41 crystals, half of the frequencies were within 1.6% and nine in ten within 7%, soft ones worst, but no intensity was compared with a measurement."}, "notes": ["By symmetry, the optical modes are 2A1 + 2B1, seen in Raman spectra alone; 4B2 + 6E, seen in both Raman and infrared spectra; and A2, seen in neither.", "Only a few kinds of bond are examined in naming a mode's motion, so it may also stretch others.", "The lines are at their harmonic, transverse frequencies. Stability away from Γ wasn't calculated. Intensities are areas, averaged over directions and for a mole of the formula as it's written. A relative one has the largest as 100, and is null where symmetry forbids the line. Brackets give the direction of the field that is absorbed. Only the main shares of the kinetic energy are given.", "The remaining notes are on the crystal's structure and ground state.", "The ground state's two gaps alone don't show whether spin–orbit coupling has inverted the bands.", "With spin–orbit coupling a gap in r²SCAN+rVV10 is usually too narrow, unless the bands are inverted, so it needn't be nearer the real one than the gap without."], "caution": "Some of these results are doubtful; see the notes after them.", "values": {"infrared_active_lines": 10, "strongest_line_cm-1": 190, "its_intensity_km_per_mol": 245, "total_intensity_km_per_mol": 1208, "highest_polar_longitudinal_frequency_cm-1": 240, "lines": [{"frequency_cm-1": 55, "symmetry": "E (⊥ c)", "relative_intensity": 0, "raman_active": true, "kinetic_energy": "Ga 46%, Sb 27%, Sn 20%"}, {"frequency_cm-1": 74, "symmetry": "E (⊥ c)", "relative_intensity": 0, "raman_active": true, "kinetic_energy": "Ga 54%, Sb 30%"}, {"frequency_cm-1": 78, "symmetry": "B1", "relative_intensity": null, "raman_active": true, "kinetic_energy": "Sb 62%, Ga 38%"}, {"frequency_cm-1": 85, "symmetry": "B2 (∥ c)", "relative_intensity": 5, "raman_active": true, "kinetic_energy": "Ga 46%, Sn 40%"}, {"frequency_cm-1": 144, "symmetry": "E (⊥ c)", "relative_intensity": 41, "raman_active": true, "kinetic_energy": "Se 45%, Sb 35%, Sn 19%"}, {"frequency_cm-1": 156, "symmetry": "B2 (∥ c)", "relative_intensity": 30, "raman_active": true, "kinetic_energy": "Se 69%, Sb 25%", "motion": "stretches Ga–Se"}, {"frequency_cm-1": 169, "symmetry": "A1", "relative_intensity": null, "raman_active": true, "kinetic_energy": "Ga 100%"}, {"frequency_cm-1": 184, "symmetry": "B2 (∥ c)", "relative_intensity": 100, "raman_active": true, "kinetic_energy": "Ga 48%, Sb 30%", "motion": "stretches Ga–Se and Ga–Sb"}, {"frequency_cm-1": 187, "symmetry": "A2", "relative_intensity": null, "raman_active": false, "kinetic_energy": "Ga 100%", "motion": "stretches Ga–Sb"}, {"frequency_cm-1": 190, "symmetry": "E (⊥ c)", "relative_intensity": 100, "raman_active": true, "kinetic_energy": "Ga 41%, Se 31%, Sb 25%", "motion": "stretches Ga–Se"}, {"frequency_cm-1": 211, "symmetry": "A1", "relative_intensity": null, "raman_active": true, "kinetic_energy": "Ga 100%"}, {"frequency_cm-1": 213, "symmetry": "B1", "relative_intensity": null, "raman_active": true, "kinetic_energy": "Ga 62%, Sb 38%", "motion": "stretches Ga–Sb"}, {"frequency_cm-1": 219, "symmetry": "E (⊥ c)", "relative_intensity": 89, "raman_active": true, "kinetic_energy": "Ga 59%, Sb 34%", "motion": "stretches Ga–Sb"}, {"frequency_cm-1": 232, "symmetry": "E (⊥ c)", "relative_intensity": 87, "raman_active": true, "kinetic_energy": "Ga 61%, Sn 24%", "motion": "stretches Ga–Sb"}, {"frequency_cm-1": 237, "symmetry": "B2 (∥ c)", "relative_intensity": 41, "raman_active": true, "kinetic_energy": "Ga 65%, Sn 24%"}]}, "structure": {"cell": {"a": 6.032, "c": 12.081}, "sites": [["Ga", "8i", 0.2473, 0.2473, 0.3778], ["Sn", "2a", 0, 0, 0], ["Sb", "4d", 0, 0.5, 0.25], ["Se", "2b", 0, 0, 0.5]], "relaxed_in": "r²SCAN+rVV10", "starting_structure": "a calculated one from the Alexandria database"}, "ground_state": {"method": "r²SCAN+rVV10", "program": "dft", "energy_above_hull_meV_per_atom": 47, "magnetic_order": "none"}, "notes_on_the_results": {"notes": ["The second strongest line, at 184 cm⁻¹, is 100% as strong as the strongest, so a small error could make them change places.", "The Born charges, as means over directions and each element's atoms, are 1.80 for Ga, −0.13 for Sn, −1.71 for Sb and −3.65 for Se. A line's dipole needn't follow from the mean Born charges, since their principal values run from 1.33 to 2.15 for Ga and from −0.47 to 0.57 for Sn.", "Spin–orbit coupling may invert the bands, and these values, which leave it out, could then be far off.", "The remaining notes are on the crystal's structure and ground state.", "In r²SCAN+rVV10, a gap as narrow as this crystal's is often half the real one, or less."]}, "run_times": {"this_property": ["r²SCAN+rVV10 finite-difference Γ-point phonons with their ground state (8 atoms, 200 k-points): 2.8 min on 4 vCPUs (Intel Xeon 6975P-C).", "r²SCAN DFPT permittivity and Born charges with their ground state (8 atoms, 200 k-points, further k-points of its own for the field's response): 15 min on 4 vCPUs (AMD EPYC 7R43).", "Together these used 70 vCPU-minutes."]}}